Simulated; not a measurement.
{"formula": "Sb2S3", "space_group": "Pnma", "property": "a dopant's or impurity's charge states, levels and formation energy", "of": {"defect": "Au on Sb's site", "site": ["Sb", "4c", 0.029, 0.25, 0.1735]}, "series": ["Guests on Sb's site in Sb2S3 (Pnma)", "Au on Sb's site in different crystals"], "results": {"r²SCAN+rVV10": {"method": {"name": "r²SCAN+rVV10 supercell at one k-point, searched from several starting structures in PBEsol, corrected for its size, and set against HSE06's band edges, with the energies of the states that are stable or nearly so from a larger supercell of 120 atoms at four k-points", "program": "VASP 6.6.1 for the supercells and the alignment of the band edges, and our DFT code for the host's permittivities, gap in HSE06 and competing phases, with our own scripts for the search, the relaxations and the size correction", "known_error": "As it's run here, against 33 measured levels of 4d and 5d metals on a site (21 in Si or Ge), this method was 0.18 eV off on average, or 14% of the gap (35% at worst), and mostly too high, where guessing mid-gap is 26% off. Any that it didn't find in the gap (5) count as at its edge. That passed our mark. The tests of the method as it's run here weren't blind: the calculation, and our rules for which values count, were refined after results on those cases had been seen, though nothing was fitted to them. Formation energies were checked only for 8 interstitial 3d metals in Si, and were 0.43 eV (16%) from measured ones on average, and mostly too low.", "formation_energies": "They are VASP's, all raised by 0.06 eV, which is our DFT code's difference from it on single points at a charge of −2, each with its own elements. That is because VASP's PAW files here are lighter."}, "values": {"host_band_gap_in_HSE06_eV": 1.83, "stable_charges": [2, 0, -2], "further_charges_may_be_stable": true, "transition_levels": [{"charges": "+2/0", "above_valence_band_eV": 0.26, "below_conduction_band_eV": 1.57}, {"charges": "0/-2", "above_valence_band_eV": 0.84, "below_conduction_band_eV": 0.98}], "formation_energy_with_fermi_level_at_valence_band_top_eV": {"+2": 0.29, "+1": 1.02, "0": 0.81, "-1": 1.66, "-2": 2.49}, "formation_energy_with_fermi_level_in_mid_gap_eV": 0.67, "growth_for_these_energies": {"favours_the_defect": "most", "chemical_potentials_from_elements_at_0_K_eV": {"Au": -0.18, "Sb": -0.8}, "in_equilibrium_with": ["elemental S", "solid AuS from our own calculations"]}, "capture_of_a_carrier": {"check_of_the_relaxation_energy": {"method": "r²SCAN+rVV10 in VASP, on its own structures, corrected for each cell's size", "in_the_first_supercell_at_one_k_point_eV": 0.37, "in_120_atoms_with_four_k_points_eV": 0.33}, "charge_before": 0, "captures": "electron", "zero_phonon_line_eV": 0.98, "relaxation_energy_eV": 0.37, "mean_phonon_energy_meV": 27, "huang_rhys_factor": 13.8, "classical_barrier_to_nonradiative_capture_eV": 0.25, "emission_peak_if_radiative_eV": 0.61, "emission_width_at_300_K_eV": 0.34}}, "bader_charges": {"method": "Bader's partition of r²SCAN+rVV10's density in our DFT code, on VASP's structures and spins, in units of e. They are usually much smaller than formal charges.", "by_the_cell's_charge": {"+2": {"guest": 0.4, "atom_that_it_replaces": 1.28, "nearest_neighbours": [{"element": "S", "count": 4, "mean_charge": -0.54, "in_the_perfect_crystal": -0.85}]}, "0": {"guest": 0.4, "atom_that_it_replaces": 1.28, "nearest_neighbours": [{"element": "S", "count": 4, "mean_charge": -0.66, "in_the_perfect_crystal": -0.85}]}, "−2": {"guest": 0.13, "atom_that_it_replaces": 1.28, "nearest_neighbours": [{"element": "S", "count": 3, "mean_charge": -0.79, "in_the_perfect_crystal": -0.85}]}}}, "second_code": {"method": "Our DFT code repeated the stable states in r²SCAN+rVV10 as single points on VASP's structures and spins, with its own PAW files and its own energies of the elements. It then searched each for a lower electronic state, with the spin free and the atoms held. The structures, the band edges, any change in a larger supercell and any hydrogen-like estimate are taken from the first calculation, so those aren't checked.", "levels_above_valence_band": {"(+2/0)": {"VASP_eV": 0.26, "dft_eV": 0.26, "difference_as_percent_of_the_gap": 0.0}, "(0/−2)": {"VASP_eV": 0.84, "dft_eV": 0.86, "difference_as_percent_of_the_gap": 0.8}}, "formation_energy_from_the_elements_in_mid_gap": {"VASP_eV": 1.22, "dft_eV": 1.28, "difference_as_percent": 4.8}, "search_by_charge": {"+2": "It found no state more than 0.05 eV lower.", "0": "It found no state more than 0.05 eV lower.", "−2": "It found no state more than 0.05 eV lower."}}, "g0w0": {"method": "Our DFT code ran G₀W₀ from r²SCAN, without spin–orbit coupling, on the host's own cell, with a k-mesh of 4×2×2, and on the defect's closed shells, with the supercell's 60 sites and one k-point. A closed shell's quasiparticle gives the level with the atoms held, and our own code corrects that for the cell's size, taking its charge as a point. VASP's energy of the relaxation that follows is added where an electron leaves, and subtracted where one arrives. A level that takes several electrons at once is the mean of its steps. These levels weren't converged in the cell's size or checked against measurements, and a d or f level can depend strongly on the functional from which G₀W₀ starts.", "host's_gap_eV": 1.91, "levels": {"(0/−2)": {"r²SCAN+rVV10's_level_as_percent_of_HSE06's_gap": 46, "G₀W₀'s_level_above_its_valence_band_eV": 0.79, "as_percent_of_its_gap": 41, "steps": [{"from_charge": 0, "to_charge": -1, "G₀W₀'s_level_with_the_atoms_held_eV": 1.2, "r²SCAN+rVV10's_relaxation_energy_eV": 0.37}, {"from_charge": -2, "to_charge": -1, "r²SCAN+rVV10's_relaxation_energy_eV": 0.36, "change_in_a_larger_supercell_eV": 0.16}]}}}}, "HSE06": {"method": {"name": "HSE06 supercell at one k-point, with the atoms relaxed from where r²SCAN+rVV10 left them after a search in PBEsol, and corrected for its size, with r²SCAN+rVV10's changes of energy in a larger supercell of 120 atoms at four k-points", "program": "Our DFT code, after the semilocal runs in VASP 6.6.1, with our own scripts for the search, the relaxations and the size correction", "known_error": "As it's run here, against 33 measured levels of 4d and 5d metals on a site (21 in Si or Ge), this method was 0.12 eV off on average, or 10% of the gap (32% at worst), and mostly too high, where guessing mid-gap is 26% off. Any that it didn't find in the gap (6) count as at its edge. That passed our mark. The tests of the method as it's run here weren't blind: the calculation, and our rules for which values count, were refined after results on those cases had been seen, though nothing was fitted to them."}, "values": {"host_band_gap_eV": 1.84, "stable_charges": [2, 0, -2], "further_charges_may_be_stable": true, "transition_levels": [{"charges": "+2/0", "above_valence_band_eV": 0.34, "below_conduction_band_eV": 1.49}, {"charges": "0/-2", "above_valence_band_eV": 0.77, "below_conduction_band_eV": 1.07}]}}, "DD-RSH-CAM": {"method": {"name": "DD-RSH-CAM supercell at one k-point, with the atoms relaxed from where r²SCAN+rVV10 left them after a search in PBEsol, and corrected for its size, with r²SCAN+rVV10's changes of energy in a larger supercell of 120 atoms at four k-points", "program": "Our DFT code, after the semilocal runs in VASP 6.6.1, with our own scripts for the search, the relaxations and the size correction", "known_error": "As it's run here, against 31 measured levels of 4d and 5d metals on a site (21 in Si or Ge), this method was 0.17 eV off on average, or 13% of the gap (32% at worst), and mostly too high, where guessing mid-gap is 25% off. Any that it didn't find in the gap (6) count as at its edge. That passed our mark. It gave no value for 2 more. The tests of the method as it's run here weren't blind: the calculation, and our rules for which values count, were refined after results on those cases had been seen, though nothing was fitted to them."}, "values": {"host_band_gap_eV": 1.81, "stable_charges": [2, 0, -1, -2], "transition_levels": [{"charges": "+2/0", "above_valence_band_eV": 0.34, "below_conduction_band_eV": 1.47}, {"charges": "0/-1", "above_valence_band_eV": 0.67, "below_conduction_band_eV": 1.14}, {"charges": "-1/-2", "above_valence_band_eV": 0.72, "below_conduction_band_eV": 1.1}], "capture_of_a_carrier": {"check_of_the_relaxation_energy": {"method": "r²SCAN+rVV10 in VASP, on its own structures, corrected for each cell's size", "in_the_first_supercell_at_one_k_point_eV": 0.66, "in_120_atoms_with_four_k_points_eV": 0.51, "note": "If the defect's level is nearly degenerate, those four can hide a real Jahn–Teller distortion, and that cell's value may itself be too low."}, "charge_before": -1, "captures": "electron", "zero_phonon_line_eV": 1.1, "relaxation_energy_eV": 0.63, "mean_phonon_energy_meV": 18, "huang_rhys_factor": 34.8, "classical_barrier_to_nonradiative_capture_eV": 0.08, "emission_peak_if_radiative_eV": 0.46, "emission_width_at_300_K_eV": 0.43}}}}, "formation_energy_from_the_elements_in_mid_gap": {"about": "The guest comes from its element at 0 K, and any atom that it replaces returns to its own, so no compound limits their chemical potentials. The Fermi level is in the middle of HSE06's gap, and each method has its own lowest charge there. The elements have r²SCAN's structures and magnetic orders in each method, but for weak moments and moves worth under 0.05 eV, and any change that r²SCAN found in a larger supercell is added in each. Unless it's noted otherwise, the r²SCAN and rev-vdW-DF2 values are VASP's, shifted by our DFT code's difference from it on single points in r²SCAN. The HSE06 value comes from the same code and supercells as its levels, with no dispersion forces. The rev-vdW-DF2 value comes from single points in VASP on r²SCAN's structures and spins, at each charge within 0.5 eV of the lowest in r²SCAN. HSE06's and rev-vdW-DF2's formation energies haven't been checked against measurements.", "r²SCAN+rVV10": {"program": "VASP, shifted towards our DFT code", "charge": -2, "energy_eV": 1.28}, "HSE06": {"program": "our DFT code", "charge": -2, "energy_eV": 1.05, "by_charge_with_fermi_level_at_valence_band_top_eV": {"+2": 0.66, "0": 1.35, "−2": 2.89}}, "rev-vdW-DF2": {"program": "VASP, shifted towards our DFT code", "charge": -2, "energy_eV": 1.31}, "agreement": {"on_the_sign": "they agree", "spread_eV": 0.26, "spread_as_percent_of_the_mean_size": 21}}, "explaining_quantities": {"about": "These are for the first supercell, and the charges that came out stable, except those whose energy is only an estimate. Each functional relaxes from the last one's structure, and stops once it's predicted to gain under 8 meV more (16 in r²SCAN, after its first step), so distances may be a few hundredths of an Å off its own minimum, or still the last one's. One k-point can split bonds that should be equal, by as much as 6% for a soft centre in a narrow gap, and so a splitting of that size doesn't show a real distortion. A guest's move off its site may be false too. Orbitals are Kohn–Sham ones at the supercell's one k-point, which misses the band edges, and count from that functional's own valence-band top with no correction for the cell's charge, so they aren't transition levels. The nearest atoms needn't all be bonded.", "host_band_edges_on_r²SCAN+rVV10's_structure_with_the_mean_potentials_aligned": {"r²SCAN+rVV10": {"valence_band_top_eV": 0.0, "conduction_band_bottom_eV": 1.45}, "HSE06": {"conduction_band_bottom_eV": 1.6}}, "host_static_permittivity_in_r²SCAN_principal_values": [11.1, 76.5, 126.2], "r²SCAN+rVV10": {"moments_and_shares": "within VASP's atomic spheres", "nearest_atoms_of_the_replaced_atom_Å": {"S": [2.53, 2.54, 2.55, 3.11, 3.13, 3.16]}, "by_charge": {"+2": {"nearest_atoms_Å": {"S": [2.37, 2.38, 2.38, 2.39, 3.22], "Sb": [3.59]}, "guest_off_its_site_Å": 1.01, "largest_move_of_a_host_atom_Å": 0.94, "the_cell's_moment_μB": 0, "highest_filled_orbital": {"eV": -0.09, "percent_on_the_guest": 1}, "lowest_empty_orbital": {"eV": 0.66, "percent_on_the_guest": 32}}, "0": {"nearest_atoms_Å": {"S": [2.37, 2.38, 2.41, 2.42, 3.9], "Sb": [3.61]}, "guest_off_its_site_Å": 0.91, "largest_move_of_a_host_atom_Å": 0.58, "the_cell's_moment_μB": 0, "highest_filled_orbital": {"eV": -0.13, "percent_on_the_guest": 1}, "lowest_empty_orbital": {"eV": 0.76, "percent_on_the_guest": 32}}, "-2": {"nearest_atoms_Å": {"S": [2.35, 2.35, 2.62, 3.42], "Sb": [2.96, 3.99]}, "guest_off_its_site_Å": 1.51, "largest_move_of_a_host_atom_Å": 0.43, "the_cell's_moment_μB": 0, "highest_filled_orbital": {"eV": 0.27, "percent_on_the_guest": 24}, "lowest_empty_orbital": {"eV": 1.8, "percent_on_the_guest": 0}}}}, "HSE06": {"moments_and_shares": "Hirshfeld's and Voronoi's, in our DFT code", "nearest_atoms_of_the_replaced_atom_Å": {"S": [2.51, 2.53, 2.53, 3.12]}, "by_charge": {"+2": {"nearest_atoms_Å": {"S": [2.35, 2.36, 2.37, 2.37]}, "guest_off_its_site_Å": 1.01, "largest_move_of_a_host_atom_Å": 0.94, "the_cell's_moment_μB": 0, "highest_filled_orbital": {"eV": -0.14, "percent_on_the_guest": 0}, "lowest_empty_orbital": {"eV": 1.1, "percent_on_the_guest": 22}}, "0": {"nearest_atoms_Å": {"S": [2.36, 2.37, 2.39, 2.4]}, "guest_off_its_site_Å": 0.9, "largest_move_of_a_host_atom_Å": 0.61, "the_cell's_moment_μB": 0, "highest_filled_orbital": {"eV": -0.19, "percent_on_the_guest": 0}, "lowest_empty_orbital": {"eV": 1.2, "percent_on_the_guest": 22}}, "-2": {"nearest_atoms_Å": {"S": [2.36, 2.36, 2.64], "Sb": [3.04]}, "guest_off_its_site_Å": 1.44, "largest_move_of_a_host_atom_Å": 0.45, "the_cell's_moment_μB": 0, "highest_filled_orbital": {"eV": 0.21, "percent_on_the_guest": 15}, "lowest_empty_orbital": {"eV": 2.21, "percent_on_the_guest": 1}}}}, "DD-RSH-CAM": {"moments_and_shares": "Hirshfeld's and Voronoi's, in our DFT code", "nearest_atoms_of_the_replaced_atom_Å": {"S": [2.51, 2.53, 2.53, 3.12]}, "by_charge": {"+2": {"nearest_atoms_Å": {"S": [2.37, 2.38, 2.38, 2.38]}, "guest_off_its_site_Å": 1.01, "largest_move_of_a_host_atom_Å": 0.93, "the_cell's_moment_μB": 0, "highest_filled_orbital": {"eV": -0.16, "percent_on_the_guest": 0}, "lowest_empty_orbital": {"eV": 1.04, "percent_on_the_guest": 21}}, "0": {"nearest_atoms_Å": {"S": [2.37, 2.38, 2.4, 2.42]}, "guest_off_its_site_Å": 0.9, "largest_move_of_a_host_atom_Å": 0.58, "the_cell's_moment_μB": 0, "highest_filled_orbital": {"eV": -0.2, "percent_on_the_guest": 0}, "lowest_empty_orbital": {"eV": 1.14, "percent_on_the_guest": 21}}, "-1": {"nearest_atoms_Å": {"S": [2.44, 2.44, 2.5, 2.58]}, "guest_off_its_site_Å": 0.89, "largest_move_of_a_host_atom_Å": 0.43, "the_cell's_moment_μB": 1, "moment_on_the_guest_μB": 0.27, "highest_filled_orbital": {"eV": 0.25, "percent_on_the_guest": 15}, "lowest_empty_orbital": {"eV": 1.25, "percent_on_the_guest": 24}}, "-2": {"nearest_atoms_Å": {"S": [2.38, 2.38, 2.65], "Sb": [3.07]}, "guest_off_its_site_Å": 1.41, "largest_move_of_a_host_atom_Å": 0.46, "the_cell's_moment_μB": 0, "highest_filled_orbital": {"eV": 0.14, "percent_on_the_guest": 12}, "lowest_empty_orbital": {"eV": 2.2, "percent_on_the_guest": 1}}}}}, "structure": {"host": {"relaxed_in": "r²SCAN+rVV10", "relaxed_by": "our DFT code", "cell": {"a": 11.467, "b": 3.841, "c": 11.223}, "sites": [["Sb", "4c", 0.029, 0.25, 0.1735], ["Sb", "4c", 0.3524, 0.25, 0.9652], ["S", "4c", 0.0497, 0.25, 0.6223], ["S", "4c", 0.2047, 0.25, 0.3092], ["S", "4c", 0.3759, 0.25, 0.561]], "starting_structure": "a calculated one from the Materials Project"}, "defect_in_r²SCAN+rVV10": {"supercell_vectors_Å": [[0.0, 0.0, -11.223], [0.0, -11.467, 0.0], [-11.522, 0.0, 0.0]], "the_16_nearest_atoms_from_the_guest_by_charge_Å": {"+2": [["S", 2.23, 0.66, 0.48], ["S", -0.02, -1.74, 1.61], ["S", -2.25, 0.6, 0.48], ["S", 0.16, 0.93, -2.2], ["S", 1.31, -0.68, -2.86], ["Sb", -0.05, 3.27, 1.48], ["Sb", 2.01, -0.95, 3.0], ["Sb", -2.07, -0.95, 3.08], ["Sb", 3.79, -0.58, -0.98], ["Sb", -3.85, -0.63, -0.96], ["S", -1.95, -1.52, -3.31], ["S", -0.09, -4.15, -1.09], ["S", 1.87, 2.62, 3.19], ["S", -1.97, 2.59, 3.18], ["S", 3.81, -2.24, 1.62], ["S", -3.78, 1.45, -2.42]], "0": [["S", 2.23, 0.56, 0.59], ["S", -2.22, 0.61, 0.59], ["S", -0.02, 1.38, -1.98], ["S", -0.01, -1.77, 1.66], ["Sb", 0.02, 3.22, 1.63], ["S", -1.9, -1.56, -3.02], ["S", 1.9, -1.57, -3.03], ["Sb", 2.01, -1.03, 3.21], ["Sb", -2.04, -1.06, 3.22], ["Sb", -3.87, -0.65, -0.73], ["Sb", 3.89, -0.69, -0.73], ["Sb", 1.87, 0.74, -3.8], ["Sb", -1.89, 0.73, -3.83], ["S", 0.0, -4.24, -0.93], ["S", -1.91, 2.54, 3.36], ["S", 1.94, 2.54, 3.36]], "-2": [["S", 2.25, -0.09, 0.67], ["S", -2.26, -0.07, 0.65], ["S", -0.01, 0.75, -2.51], ["Sb", -0.02, 2.55, 1.5], ["S", -0.02, -2.99, 1.67], ["Sb", 1.88, -1.92, 2.94], ["Sb", -1.94, -1.95, 2.95], ["S", 1.89, 3.6, -0.27], ["S", -1.93, 3.6, -0.27], ["Sb", -3.82, -1.23, -0.88], ["Sb", 3.82, -1.24, -0.86], ["S", 1.92, 1.89, 3.23], ["S", -1.95, 1.89, 3.23], ["S", 1.9, -2.18, -3.24], ["S", -1.92, -2.18, -3.23], ["Sb", 1.85, 0.12, -4.13]]}}}, "notes": {"on all the methods": ["Charges from +2 to −2 were calculated, in a supercell of 60 atoms whose images lie 11.2 Å apart. There, at one mean-value k-point, away from Γ, VASP relaxed 116 defect structures with PBEsol, and then, with r²SCAN+rVV10, the best at each charge that the defect held. A relaxation stops, often at its first step in the second functional, once it is predicted to gain under 4 meV more in the first or 8 meV in the second (16 after its first step), and that gain is counted. One that runs out of steps may have up to 50 meV left. The size correction (after Kumagai and Oba) uses a static permittivity of 11 to 126 by axis. Of the structures in PBEsol, 60 began from random distortions on the reported site, at charges of +2, +1, 0, −1 and −2, and eleven of these came to no usable end. Where PBEsol left other forms near the best there, the lowest few were relaxed in r²SCAN+rVV10 too. Last, eight in PBEsol began from the best structure of a nearby charge. That stage found no clearly lower state that is counted. Each of two sites of Sb had its own search through the charges. The numbers here are for the site Sb1, on which the defect costs least in r²SCAN+rVV10, to within 0.1 eV, in mid-gap.", "The levels on the other site are only for information, and are from r²SCAN+rVV10's energies in the first supercell, counted from HSE06's valence-band top. On Sb2 it costs 0.23 eV more in mid-gap, and has (+1/0) at 0.19 eV; (0/−2) at 0.71 eV.", "An electron that might trap itself beside it wasn't sought.", "Only the nearest neighbours are listed, so longer bonds may be left out.", "An element's sites are numbered in the order in which the structure lists them.", "Every value leaves out spin–orbit coupling, which in r²SCAN+rVV10 narrows the host's gap by 0.06 eV (4%). It is strong in the 5d shell of Au, so any level or spin that involves that shell is less sure.", "The host was relaxed with its symmetry kept. On a coarser k-mesh that both codes took, VASP's gap with the supercell's PAW files differs from our DFT code's in HSE06 by −0.042 eV (−2.3%), and in DD-RSH-CAM by −0.082 eV (−4.5%). The conduction-band bottom is set by our DFT code's gap, so depths below it from VASP's cells would change by as much against VASP's own.", "DD-RSH-CAM's share of exact exchange comes from the electronic permittivity in r²SCAN, and wasn't made self-consistent. Fitted to the screening in the random-phase approximation on r²SCAN's bands, its inverse range is 1.24 Å⁻¹.", "The search can still miss a lower structure. In 91 settled defects of a random sample, twelve further random starting structures at each charge that they held lowered the least energy at some Fermi level by over 0.1 eV in 11, in r²SCAN's first supercell. The median of those falls was 0.4 eV (17% of the gap), and the largest 1.9 eV. Counting unstable charges too, 27 of 424 states fell by over 0.1 eV. This record's values include no such further random structures.", "To scale any error here, 0.1 eV is 5.5% of this crystal's gap in HSE06. The tests and other runs of ours that the methods' notes cite mostly used earlier builds of the programs."], "on r²SCAN+rVV10": ["Aligned by the mean electrostatic potential, HSE06's valence-band top lies 0.23 eV below r²SCAN+rVV10's, and its conduction-band bottom 0.15 eV above r²SCAN+rVV10's, whose gap is 1.45 eV with the supercell's settings. Unless it is said below, a deep level stays put while those edges move, so its depth changes by that edge's shift.", "With r²SCAN+rVV10, VASP also relaxed the states that are stable or nearly so in a larger supercell, of 120 atoms whose images lie 16.0 Å apart, and corrected them likewise. That changed their energies by +0.04 eV at +2, +0.01 eV at +1, −0.11 eV at 0, −0.11 eV at −1 and +0.05 eV at −2. In that cell they and the perfect crystal were last relaxed with four k-points in place of one, which by itself changed their energies by up to 0.02 eV. The results include those changes, while the structures and the relaxation that follows a capture are the first cell's. Any other charge takes the change of the nearest one that was repeated. Counting from the valence-band top, the first cell alone gave (+2/0) at 0.33 eV; (0/−2) at 0.76 eV.", "The level (+2/0) takes more than one electron at once (negative U), and there the charge +1 lies 0.47 eV higher. The level (0/−2) takes more than one electron at once, but there the charge −1 lies 0.01 eV higher, so near that a negative U isn't shown.", "At a charge of 0, it has 4 S at 2.37 to 2.42 Å, where Sb had 3 S at 2.54 Å, and lies 0.9 Å off the site. At a charge of +2, it has 4 S at 2.38 Å, where Sb had 3 S at 2.54 Å, and lies 1.0 Å off the site, and 2 S atoms have moved 0.7 to 0.9 Å towards the defect's site, and two S have formed a bond of 2.09 Å. At a charge of −2, it has 3 S at 2.35 to 2.62 Å, where Sb had 3 S at 2.54 Å, and lies 1.5 Å off the site.", "At a charge of 0 the defect can capture an electron from the conduction-band bottom, which frees 0.98 eV. The atoms then move, by 3.0 amu^½ Å in mass-weighted distance, and give 0.37 eV to phonons, so the emission peaks at 0.61 eV. Of that relaxation, 0.13 eV is the correction for the cell's size, mostly for the ions' polarisation beyond it. The motion and its forces are only those within the cell. By the forces that set off that motion, the phonons' mean energy is 27 meV, and so the Huang–Rhys factor is 14. That makes the band 0.23 eV wide at half its height in the cold, and 0.34 eV at 300 K. The two states' parabolas cross 0.25 eV up, which is the classical barrier to capture without light. Any error in HSE06's gap passes into these energies. This capture is at the level (0/−1), 0.85 eV above the valence-band top and 0.98 eV below the conduction-band bottom. That isn't among the levels above, since the state at a charge of −1 misses being stable by 0.01 eV where it comes nearest. In that state, with one unpaired electron and 48% of the atoms' spin on one Au and one S, it has 4 S at 2.42 to 2.56 Å, where Sb had 3 S at 2.54 Å, and lies 0.9 Å off the site. Stiff modes rule the phonons' mean energy, so the Huang–Rhys factor is a lower bound. This isn't the light of a transition within Au's own d or f shells, which wasn't calculated. In our tests of an earlier version of this method in GaN, emission peaks were 0.15 to 0.9 eV too low, or 4 to 26% of its gap.", "Where Au has a partly filled d or f shell, its levels are less sure, since r²SCAN misplaces such a shell. That near the valence-band top, and at so high a charge, (+2/0) may not lie in the gap at all, given the error of the correction for the cell's size.", "With the Fermi level less than 0.58 eV below the conduction-band bottom its energy is below zero, so it would form until it had pushed the Fermi level back.", "The chemical potentials rest on energies at 0 K in r²SCAN+rVV10, by our DFT code, of the elements, the host and any competing phases, each relaxed within its symmetry and searched for lower magnetic states in small cells. Those phases were picked from lists of known and predicted crystals by earlier calculations and learned potentials' estimates, so one may have been missed. Unmeasured cells that seem to be only the host with a little of the guest weren't counted.", "The potentials depend on a compound of which our lists have no measured structure. If it isn't really so stable, the defect would usually cost less."], "on HSE06": ["Our DFT code then relaxed the perfect cell and five of the defect's structures in HSE06, on the same lattice but without dispersion forces. The perfect cell's atoms moved by up to 0.03 Å, which gained 0.14 eV, and the defect's structures were given the same moves beforehand. The valence-band top and the gap of 1.84 eV are HSE06's by our DFT code for the crystal's own cell, whose atoms were relaxed likewise, but on a k-mesh and with its symmetry kept. That widened the gap by 0.01 eV.", "At each structure's end our DFT code searched for a lower electronic state, with the net spin free. The atoms were held in that search, so it can miss a state that is lower only once they have moved. For the states that count it found none more than 0.03 eV lower.", "With r²SCAN+rVV10, VASP also relaxed the states that are stable or nearly so in a larger supercell, of 120 atoms whose images lie 16.0 Å apart, and corrected them likewise. That changed their energies by +0.04 eV at +2, +0.01 eV at +1, −0.11 eV at 0, −0.11 eV at −1 and +0.05 eV at −2. In that cell they and the perfect crystal were last relaxed with four k-points in place of one, which by itself changed their energies by up to 0.02 eV. HSE06 wasn't run in that cell, and its energies at those charges are given the same changes. Any other charge takes the change of the nearest one that was repeated.", "As the Fermi level rises through the gap, the defect's charge goes from +2 to 0, then −2. (+2/0) lies 0.34 eV above the valence-band top and 1.49 eV below the conduction-band bottom. It takes more than one electron at once (negative U), and there the charge +1 lies 0.31 eV higher. (0/−2) lies 0.77 eV above the valence-band top and 1.07 eV below the conduction-band bottom. It takes more than one electron at once, but there the charge −1 lies 0.01 eV higher, so near that a negative U isn't shown.", "Counting from the valence-band top, the study from r²SCAN+rVV10's energies, in HSE06's gap of 1.83 eV on r²SCAN's structure, has (+2/0) at 0.26 eV; (0/−2) at 0.84 eV.", "At a charge of 0, it has 4 S at 2.36 to 2.40 Å, where Sb had 3 S at 2.50 to 2.53 Å, and lies 0.9 Å off the site. At a charge of +2, it has 4 S at 2.36 Å, where Sb had 3 S at 2.50 to 2.53 Å, and lies 1.0 Å off the site, and 2 S atoms have moved 0.7 to 0.9 Å towards the defect's site, and two S have formed a bond of 2.08 Å. At a charge of −2, it has 3 S at 2.36 to 2.64 Å, where Sb had 3 S at 2.50 to 2.53 Å, and lies 1.4 Å off the site.", "The defect's own relaxation in HSE06 gained 0.06 eV at +2, 0.06 eV at +1, 0.03 eV at 0, 0.02 eV at −1 and 0.03 eV at −2.", "The following capture's numbers are only for information, and aren't settled, since one of its two states isn't counted as stable. At a charge of 0 the defect can capture an electron from the conduction-band bottom, which frees 1.05 eV. The atoms then move, by 3.3 amu^½ Å in mass-weighted distance, and give 0.43 eV to phonons, so the emission peaks at 0.62 eV. Of that relaxation, 0.14 eV is the correction for the cell's size, mostly for the ions' polarisation beyond it. The motion and its forces are only those within the cell. By the forces that set off that motion, the phonons' mean energy is 30 meV, and so the Huang–Rhys factor is 14. That makes the band 0.27 eV wide at half its height in the cold, and 0.37 eV at 300 K. The two states' parabolas cross 0.23 eV up, which is the classical barrier to capture without light. Any error in HSE06's gap passes into these energies. This capture is at the level (0/−1), 0.78 eV above the valence-band top and 1.05 eV below the conduction-band bottom. That isn't among the levels above, since the state at a charge of −1 misses being stable by 0.01 eV where it comes nearest. In that state, with one unpaired electron and 43% of the atoms' spin on one Au and one S, it has 4 S at 2.42 to 2.57 Å, where Sb had 3 S at 2.50 to 2.53 Å, and lies 0.9 Å off the site.", "Where Au has a partly filled d or f shell, its levels are less sure, since its starting structures and spins come from semilocal functionals, and a hybrid too can misplace such a shell."], "on DD-RSH-CAM": ["Our DFT code then relaxed the perfect cell and five of the defect's structures in DD-RSH-CAM, on the same lattice but without dispersion forces. The perfect cell's atoms moved by up to 0.03 Å, which gained 0.10 eV, and the defect's structures were given the same moves beforehand. The valence-band top and the gap of 1.81 eV are DD-RSH-CAM's by our DFT code for the crystal's own cell, whose atoms were relaxed likewise, but on a k-mesh and with its symmetry kept. That widened the gap by 0.01 eV. DD-RSH-CAM's share of exact exchange falls from 100% at short range to 9% at long range, which is the inverse of the crystal's electronic permittivity, and is half way between at 0.4 Å.", "At each structure's end our DFT code searched for a lower electronic state, with the net spin free. The atoms were held in that search, so it can miss a state that is lower only once they have moved. For the states that count it found none more than 0.03 eV lower.", "With r²SCAN+rVV10, VASP also relaxed the states that are stable or nearly so in a larger supercell, of 120 atoms whose images lie 16.0 Å apart, and corrected them likewise. That changed their energies by +0.04 eV at +2, +0.01 eV at +1, −0.11 eV at 0, −0.11 eV at −1 and +0.05 eV at −2. In that cell they and the perfect crystal were last relaxed with four k-points in place of one, which by itself changed their energies by up to 0.02 eV. DD-RSH-CAM wasn't run in that cell, and its energies at those charges are given the same changes. Any other charge takes the change of the nearest one that was repeated.", "As the Fermi level rises through the gap, the defect's charge goes from +2 to 0, then −1, then −2. (+2/0) lies 0.34 eV above the valence-band top and 1.47 eV below the conduction-band bottom. It takes more than one electron at once (negative U), and there the charge +1 lies 0.23 eV higher. (0/−1) lies 0.67 eV above the valence-band top and 1.14 eV below the conduction-band bottom. (−1/−2) lies 0.72 eV above the valence-band top and 1.10 eV below the conduction-band bottom.", "Counting from the valence-band top, the study from r²SCAN+rVV10's energies, in HSE06's gap of 1.8 eV, has (+2/0) at 0.26 eV; (0/−2) at 0.84 eV. That puts (+2/0) 1.57 eV and (0/−2) 0.98 eV below HSE06's conduction-band bottom.", "At a charge of 0, it has 4 S at 2.37 to 2.42 Å, where Sb had 3 S at 2.50 to 2.53 Å, and lies 0.9 Å off the site. At a charge of −1, with one unpaired electron and 76% of the atoms' spin on one Au and four S, it has 4 S at 2.44 to 2.58 Å, where Sb had 3 S at 2.50 to 2.53 Å, and lies 0.9 Å off the site. At a charge of +2, it has 4 S at 2.38 Å, where Sb had 3 S at 2.50 to 2.53 Å, and lies 1.0 Å off the site, and 2 S atoms have moved 0.7 to 0.9 Å towards the defect's site, and two S have formed a bond of 2.07 Å. At a charge of −2, it has 3 S at 2.38 to 2.65 Å, where Sb had 3 S at 2.50 to 2.53 Å, and lies 1.4 Å off the site.", "The defect's own relaxation in DD-RSH-CAM gained 0.04 eV at +2, 0.04 eV at +1, 0.02 eV at 0, 0.02 eV at −1 and 0.04 eV at −2.", "At a charge of −1 the defect can capture an electron from the conduction-band bottom, which frees 1.10 eV. The atoms then move, by 10.1 amu^½ Å in mass-weighted distance, and give 0.63 eV to phonons, so the emission peaks at 0.46 eV. Of that relaxation, 0.15 eV is the correction for the cell's size, mostly for the ions' polarisation beyond it. The motion and its forces are only those within the cell. By the forces that set off that motion, the phonons' mean energy is 18 meV, and so the Huang–Rhys factor is 35. That makes the band 0.25 eV wide at half its height in the cold, and 0.43 eV at 300 K. The two states' parabolas cross 0.08 eV up, which is the classical barrier to capture without light. Any error in DD-RSH-CAM's gap passes into these energies. Stiff modes rule the phonons' mean energy, so the Huang–Rhys factor is a lower bound. This isn't the light of a transition within Au's own d or f shells, which wasn't calculated. This hybrid's light, as it's calculated here, wasn't checked against measurement.", "Where Au has a partly filled d or f shell, its levels are less sure, since its starting structures and spins come from semilocal functionals, and a hybrid too can misplace such a shell.", "The charge −1 is stable by only 0.02 eV, which is within this method's error, so it may not be stable at all."]}, "run_times": ["HSE06 single point, with a search for lower states, in our DFT code, 2 runs (60 atoms): 154 to 448 s each on 8 vCPUs (AMD EPYC, Intel Xeon).", "HSE06 relaxation, with a search for lower states, in our DFT code, 6 runs (60 atoms): 137 to 1,230 s each on 8 vCPUs (AMD EPYC, Intel Xeon).", "HSE06 band edges of the host in our DFT code, 2 runs (20 atoms): 23 to 29 s each on 16 vCPUs (AMD EPYC).", "HSE06 relaxation of the host's own cell in our DFT code (20 atoms): 162 s on 8 vCPUs (Intel Xeon).", "DD-RSH-CAM single point, with a search for lower states, in our DFT code, 2 runs (60 atoms): 171 to 320 s each on 8 vCPUs (Intel Xeon).", "DD-RSH-CAM relaxation, with a search for lower states, in our DFT code, 6 runs (60 atoms): 221 to 2,376 s each on 8 vCPUs (AMD EPYC, Intel Xeon).", "DD-RSH-CAM band edges of the host in our DFT code, 2 runs (20 atoms): 34 to 42 s each on 16 vCPUs (AMD EPYC).", "DD-RSH-CAM relaxation of the host's own cell in our DFT code (20 atoms): 129 s on 8 vCPUs (AMD EPYC).", "HSE06 single point of a reference in our DFT code, 2 runs (1 to 2 atoms): 9 to 79 s each on 8 vCPUs (AMD EPYC, Intel Xeon).", "r²SCAN+rVV10 single point, with a search for lower states, in our DFT code, 4 runs (60 atoms): 123 to 192 s each on 8 vCPUs (Intel Xeon).", "r²SCAN+rVV10 single point of a reference in our DFT code, 2 runs (1 to 2 atoms): 5 to 8 s each on 8 vCPUs (AMD EPYC, Intel Xeon).", "G₀W₀ of the host in our DFT code (20 atoms): 52 s on 16 vCPUs (AMD EPYC).", "G₀W₀ of a doped supercell in our DFT code, 2 runs (60 atoms): 73 to 82 s each on 16 vCPUs (AMD EPYC)."]}